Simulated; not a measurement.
{"formula": "AgIn0.5Al0.5O2", "space_group": "R-3m", "property": "random alloy", "of": {"alloy": "AgIn1-xAlxO2", "x": 0.5}, "method": {"name": "r²SCAN on a special quasirandom cell of 120 atoms, at 0 K and without the entropy of mixing; the gap is HSE06's without spin–orbit coupling, self-consistent on one k-point, plus what a dense mesh adds in the end members, and with degenerate band edges averaged", "program": "The DFT code, and icet 4.0 for the arrangement", "known_error": "In our tests on 80 compounds of Cu or Ag, HSE06 missed the measured gap by 0.35 eV on average, and was usually too narrow; in 15 alloys, mostly of tetrahedral semiconductors, its bowing was 0.2 eV off on average."}, "notes": ["The distances are means over each shared site's 6 nearest atoms.", "The formation energy is relative to fcc Ag, fcc Al, tetragonal In and O₂ molecules.", "Coordinates of k are in the reciprocal axes of the conventional cell."], "values": {"band_gap_eV": 2.17, "band_gap_with_spin_orbit_eV": 2.16, "gap_type": "indirect", "valence_top_at": "near k = (0.16, 0.42, 1)", "conduction_bottom_at": "Γ", "least_direct_gap_at_the_points_calculated_eV": 4.28, "bowing_at_this_x_eV": 0.18, "end_members_gaps_in_this_structure_eV": {"AgInO2": 1.62, "AgAlO2": 2.81}, "mixing_energy_meV_per_atom": 44.2, "interaction_parameter_eV_per_shared_site": 0.707, "formation_energy_eV_per_atom": -1.668, "density_g_per_cm3": 6.85, "volume_Å3_per_atom": 12.78, "volume_above_vegards_law_percent": -0.1, "mean_nearest_neighbour_distances_Å": {"In–O": 2.16, "Al–O": 1.95}}, "structure": {"cell": {"a": 3.081, "c": 18.652}, "sites": [["Ag", "3a", 0, 0, 0], [{"In": 0.5, "Al": 0.5}, "3b", 0, 0, 0.5], ["O", "6c", 0, 0, 0.1122]], "relaxed_in": "r²SCAN", "starting_structure": "one between the relaxed AgInO2 and AgAlO2, both begun in the structure of AgInO2, which is a measured one from the Crystallography Open Database"}, "ground_state": {"method": "r²SCAN", "program": "dft", "energy_above_hull_meV_per_atom": 44}, "notes_on_the_results": {"notes": ["The structure is the supercell's average, in AgInO2's symmetry, and the atoms lie up to 0.33 Å from its sites. A learned potential took the relaxation's first steps, and DFT finished it."]}, "run_times": {"this_property": ["r²SCAN single point, 6 runs: from 3 s (4 atoms, 196 k-points, spin-polarised) to 10 s (8 atoms, 128 k-points, spin-polarised, light settings) on 4 vCPUs (AMD EPYC), summing to 33 s.", "r²SCAN relaxation (4 atoms, 432 k-points, 5 steps): 5 s on 4 vCPUs (AMD EPYC).", "r²SCAN single point with band energies, 2 runs (4 atoms, 400 k-points): 5 s (bands at 33 k-points) and 9 s (bands at 214 k-points) on 4 vCPUs (AMD EPYC).", "The learned potential PET-MAD, first guess at the structure, which DFT may not use (4 atoms): 11 s on 4 vCPUs (AMD EPYC).", "r²SCAN single point, 4 runs (4 atoms): from 6 s (1,024 k-points) to 10 s (240 k-points) on 4 vCPUs (Intel Xeon), summing to 32 s.", "r²SCAN relaxation, 3 runs (4 atoms): from 7 s (196 k-points, 2 steps) to 10 s (196 k-points, 6 steps) on 4 vCPUs (Intel Xeon), summing to 26 s.", "r²SCAN relaxation (120 atoms, 2×2×2 k-mesh, 4 steps): 3.6 min on 16 vCPUs (Intel Xeon).", "r²SCAN single point with band energies, 4 runs (4 atoms): from 5 s (256 k-points, bands at 155 k-points) to 7 s (30 k-points, bands at 5 k-points) on 4 vCPUs (Intel Xeon), summing to 24 s.", "r²SCAN single point with band energies (120 atoms, 1 k-point, bands at 19 k-points): 3.3 min on 16 vCPUs (Intel Xeon).", "The learned potential PET-MAD, relaxations of the shaken end members, with the choice of their supercell (120 atoms): 67 s on 4 vCPUs (AMD EPYC).", "HSE06 single point with band energies, 4 runs (4 atoms, bands at 5 k-points): from 5 s to 16 s (both of those: 256 k-points) on 16 vCPUs, summing to 49 s.", "icet and the learned potential PET-MAD, search for a special quasirandom structure, and its relaxation to start DFT from (120 atoms): 53 s on 4 vCPUs (AMD EPYC).", "r²SCAN+SOC single point with band energies, 2 runs (4 atoms, 30 k-points, bands at 5 k-points): 8 to 12 s each on 4 vCPUs (Intel Xeon).", "HSE06 single point with unfolded bands (120 atoms, 1 k-point, bands at 5 k-points): 90 min on 16 vCPUs (Intel Xeon).", "Together these used 26 vCPU-hours.", "Its runs, timed or not, include those on its pure end members."]}}